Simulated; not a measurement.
{"material": "amorphous SiO₂/largely crystalline HfO₂ with an oxide layer of 75% Sc and 25% Gd", "family": "dipole layers between amorphous silica and largely crystalline hafnia", "design": {"dopant": "Sc", "codopant": "Gd", "share": 25}, "added_cations_1e14_per_cm2": {"Gd": 1.81, "Sc": 5.44}, "method": "Learned potentials made this structure. NEP89 quenched the two films, and PET-MAD relaxed them, and then, with every mass set to 25 u, melted the middle of the stack at 5000 K, held it at 3200 K for 4.5 ps, cooled it to 1400 K in 9 ps and then to 100 K, and relaxed it. r²SCAN in VASP at 420 eV (PAW, Γ point, dipole correction) then relaxed it for up to 12 steps, towards 0.12 eV/Å. Atoms tagged 0 stayed where the potentials put them, and those tagged 2 moved as one body. A threshold shift is the vacuum step of a blank, which is the same stack with a layer of HfO₂, less this stack's. The learned potential is poor for open 4f shells, so it melted Y in place of Gd, and only the DFT relaxation tells the two apart. There Gd is trivalent, with its 4f electrons held in the core, so their levels are left out of the gap. Our DFT code has no PAW file of Eu, Gd or Yb with 4f in the core, so VASP calculated these cells. The undoped ones are our DFT code's.", "check_against_measurements": "This method missed its check: for six elements, differences between mean shifts were 0.32 V off, where 0.25 was allowed and predicting no change gives 0.44. That supports a large change's direction, and not its size. The other quantities are unchecked. Measured with Gd alone, in other stacks: about −0.35 V from a cap of unknown dose, though +0.11 V without the gate's silicon overlayer (Caraveo-Frescas et al., Applied Physics Letters, 2012). Measured with Sc alone, in other stacks: −0.05 V for a whole film of its oxide, with fixed charge taken out (Adachi et al., ECS Transactions 11(4), 157, 2007).", "limits": "There is no silicon channel, gate metal or fixed charge, and the layer was put at the interface by hand. The potentials have no explicit long-range electrostatics. PET-MAD's energies favour large dipoles more than r²SCAN's do, so it probably exaggerates differences between layers. The slab's free faces can set its gap. The melt's height is fixed by an assumed volume for each oxide, which the added thickness mostly repeats.", "note": "This is one small glass. Its step scatters from glass to glass by 0.6 to 1.2 V, depending on the layer, so only the mean of many is a prediction. A state's shares are of its weight inside VASP's PAW spheres, and another division would give other shares.", "zero_of_the_shifts": "The blank only adds HfO₂ to HfO₂, which should shift nothing, yet its vacuum step lies 0.26 ± 0.05 V from that of the stack with no layer, for an unknown cause. So the zero of these shifts is unsure by about that much, and those from the blank were mostly more negative than the measured ones.", "threshold_shift_of_all_cells_V": {"mean": -0.302, "standard_error": 0.073, "cells": 128, "mean_from_the_stack_with_no_layer": -0.037}, "r2SCAN": {"vacuum_step_hafnia_less_silica_eV": -1.01, "slab_gap_eV": 4.402, "highest_filled_state_shares": {"O": 0.94, "Si": 0.0, "Hf": 0.05, "Gd": 0.01, "Sc": 0.0}, "lowest_empty_state_shares": {"O": 0.08, "Si": 0.02, "Hf": 0.1, "Gd": 0.02, "Sc": 0.78}, "threshold_shift_V": -0.328, "largest_force_left_eV_per_angstrom": 0.224, "dopants": {"Gd": {"effective_coordination_number": 4.86, "oxygen_bond_angstrom": 2.239, "share_of_its_oxygens_on_Si": 0.18, "share_of_its_oxygens_on_Hf": 0.82}, "Sc": {"effective_coordination_number": 4.82, "oxygen_bond_angstrom": 2.084, "share_of_its_oxygens_on_Si": 0.68, "share_of_its_oxygens_on_Hf": 0.45}}, "Si_O_Si_bridges": 39, "oxygens_on_one_Si": 19, "O_O_bonds": 0}, "structure_from_the_learned_potentials": {"cell_angstrom": [10.5, 10.5, 29.0], "elements": "O Si O O O O Si O O O Si O O O Si O O Si O Si O Si O O O Si O Si Si O Si Si O O O O Si O O O O O Si O O O O O Si Si Si Si O O O O O O O O Si O O Si Si Si O O Si O Si O Hf O O O Hf Hf Hf O O O Hf Hf O O O Hf Hf O O Hf O O O O Hf O O Hf Hf Hf O O O O O O Hf O Hf O O O O O Hf O Hf Hf O Hf O Hf O O O O O O Hf O Hf O O O O O Hf Hf O O O O O O O O Gd O Sc Sc O Sc Sc O O Gd O O O Sc Sc O", "tags": "10101111011001011011101010001011110111000010000100101010010000010110110022222221112212211212111112211222112221112121212121212121221122121211121111111111111111111111", "positions_angstrom": [[7.926, 2.613, 13.016], [9.276, 6.598, 9.071], [3.641, 0.258, 11.676], [2.996, 5.014, 5.354], [8.085, 0.316, 11.437], [8.98, 6.308, 10.634], [0.173, 2.823, 18.484], [9.555, 0.146, 13.647], [1.563, 6.036, 7.085], [10.405, 8.173, 15.001], [1.465, 2.584, 9.955], [9.256, 2.443, 7.638], [2.486, 1.594, 9.078], [8.886, 8.514, 12.256], [8.118, 1.306, 7.527], [0.44, 1.826, 10.946], [3.858, 8.155, 11.169], [5.619, 5.34, 8.625], [5.85, 9.964, 10.44], [4.24, 9.669, 10.667], [6.828, 3.96, 14.99], [3.418, 9.474, 7.608], [4.694, 6.501, 12.861], [8.483, 7.932, 8.552], [7.623, 1.45, 15.471], [4.455, 5.193, 6.057], [5.246, 6.572, 5.694], [1.819, 4.564, 6.421], [7.913, 2.847, 14.684], [4.248, 5.209, 7.715], [6.378, 2.744, 12.452], [2.271, 4.357, 12.416], [9.425, 3.983, 18.056], [8.112, 6.911, 15.301], [0.328, 7.123, 9.017], [7.077, 6.662, 12.261], [8.284, 9.923, 12.825], [2.348, 5.946, 12.057], [0.644, 3.569, 8.926], [4.739, 2.2, 7.771], [10.146, 8.079, 6.643], [4.772, 8.794, 7.032], [9.644, 6.749, 14.887], [6.522, 4.073, 8.106], [7.016, 1.912, 6.493], [3.622, 9.763, 9.211], [6.17, 6.789, 8.153], [1.435, 1.176, 13.751], [5.922, 2.996, 7.015], [5.887, 7.631, 6.779], [6.88, 0.717, 10.407], [8.675, 8.676, 7.127], [3.535, 3.812, 13.311], [8.685, 10.321, 7.176], [2.384, 3.48, 11.017], [0.257, 4.085, 6.318], [2.465, 3.141, 6.942], [10.481, 5.661, 15.831], [2.119, 8.528, 7.461], [7.323, 1.287, 8.942], [10.026, 3.853, 7.772], [3.101, 0.407, 6.875], [5.366, 3.873, 5.755], [8.68, 6.915, 12.112], [0.922, 7.451, 7.524], [5.79, 5.783, 11.837], [6.174, 2.05, 11.032], [9.201, 5.213, 8.172], [3.265, 7.269, 12.407], [5.462, 5.545, 10.249], [3.167, 1.871, 7.623], [7.318, 8.254, 6.289], [9.684, 2.284, 22.116], [8.329, 9.288, 23.577], [3.079, 5.784, 23.587], [8.329, 5.784, 23.578], [9.697, 5.783, 22.11], [7.028, 4.032, 23.216], [9.697, 9.285, 22.108], [6.842, 5.778, 19.709], [6.549, 4.005, 17.988], [6.859, 9.17, 19.643], [1.782, 7.534, 23.217], [7.034, 7.535, 23.208], [1.53, 2.231, 19.416], [8.271, 0.548, 21.627], [5.879, 2.286, 23.645], [4.73, 3.824, 15.135], [7.992, 7.473, 19.489], [3.021, 4.027, 21.636], [5.004, 2.182, 16.252], [1.774, 0.536, 23.224], [4.972, 5.601, 16.027], [4.13, 9.392, 19.924], [6.543, 7.418, 17.758], [6.266, 0.518, 18.107], [2.584, 1.218, 16.123], [0.627, 2.284, 23.646], [5.55, 4.032, 21.832], [5.401, 2.35, 18.319], [2.734, 4.099, 19.539], [4.445, 5.784, 22.114], [0.301, 4.032, 21.834], [5.889, 5.789, 23.636], [1.394, 7.349, 17.888], [9.571, 2.248, 19.718], [3.033, 7.536, 21.632], [5.549, 0.538, 21.832], [4.432, 2.286, 22.123], [1.27, 4.127, 18.009], [2.711, 0.534, 19.637], [4.129, 5.749, 19.972], [5.89, 9.283, 23.638], [8.997, 0.179, 17.634], [5.56, 7.536, 21.82], [1.599, 9.415, 19.456], [7.028, 0.537, 23.215], [6.977, 2.249, 19.748], [4.444, 9.286, 22.116], [0.125, 5.845, 18.298], [3.07, 2.287, 23.605], [2.673, 7.561, 19.485], [8.272, 4.025, 21.628], [5.323, 5.729, 18.24], [0.638, 5.788, 23.641], [2.643, 3.174, 15.636], [3.078, 9.287, 23.588], [4.122, 2.254, 19.975], [0.301, 0.539, 21.833], [3.02, 0.548, 21.637], [5.397, 9.126, 18.194], [9.574, 6.238, 13.285], [1.776, 4.031, 23.223], [8.321, 2.286, 23.596], [4.074, 7.498, 18.088], [0.311, 7.535, 21.823], [5.486, 9.28, 16.14], [8.284, 7.536, 21.623], [7.981, 0.416, 19.41], [7.97, 4.021, 19.492], [9.36, 9.291, 19.936], [0.637, 9.282, 23.639], [3.497, 0.637, 17.802], [1.585, 5.806, 19.838], [9.26, 7.35, 17.962], [5.408, 2.056, 13.572], [2.51, 8.211, 13.454], [0.414, 2.073, 16.994], [0.068, 9.09, 17.901], [0.934, 3.891, 13.256], [1.103, 9.467, 14.164], [9.59, 0.906, 15.908], [1.045, 10.297, 16.057], [0.75, 3.875, 15.467], [10.378, 2.017, 12.805], [6.959, 9.781, 13.741], [9.398, 5.763, 19.986], [6.138, 7.374, 15.318], [6.029, 4.295, 12.383], [4.035, 4.036, 18.058], [9.555, 2.87, 14.867], [3.341, 1.538, 13.043], [5.814, 0.446, 15.106], [3.697, 0.42, 14.711]]}, "structure_after_r2SCAN": {"cell_angstrom": [10.5, 10.5, 29.0], "elements": "O Si O O O O Si O O O Si O O O Si O O Si O Si O Si O O O Si O Si Si O Si Si O O O O Si O O O O O Si O O O O O Si Si Si Si O O O O O O O O Si O O Si Si Si O O Si O Si O Hf O O O Hf Hf Hf O O O Hf Hf O O O Hf Hf O O Hf O O O O Hf O O Hf Hf Hf O O O O O O Hf O Hf O O O O O Hf O Hf Hf O Hf O Hf O O O O O O Hf O Hf O O O O O Hf Hf O O O O O O O O Gd O Sc Sc O Sc Sc O O Gd O O O Sc Sc O", "tags": "10101111011001011011101010001011110111000010000100101010010000010110110022222221112212211212111112211222112221112121212121212121221122121211121111111111111111111111", "positions_angstrom": [[7.875, 2.446, 12.886], [9.276, 6.598, 9.071], [3.719, 0.109, 11.643], [2.996, 5.014, 5.354], [8.114, 0.188, 11.313], [8.916, 6.205, 10.582], [0.189, 2.497, 18.193], [9.512, -0.032, 13.532], [1.563, 6.036, 7.085], [10.362, 7.968, 14.947], [1.433, 2.533, 9.925], [9.256, 2.443, 7.638], [2.486, 1.594, 9.078], [8.932, 8.37, 12.154], [8.118, 1.306, 7.527], [0.36, 1.75, 10.828], [3.903, 8.012, 11.055], [5.619, 5.34, 8.625], [5.901, 9.796, 10.334], [4.296, 9.541, 10.62], [6.769, 3.763, 14.862], [3.418, 9.474, 7.608], [4.692, 6.411, 12.804], [8.483, 7.932, 8.552], [7.58, 1.246, 15.288], [4.455, 5.193, 6.057], [5.246, 6.572, 5.694], [1.819, 4.564, 6.421], [7.868, 2.67, 14.558], [4.248, 5.209, 7.715], [6.318, 2.615, 12.367], [2.273, 4.256, 12.372], [9.448, 3.647, 17.723], [8.093, 6.635, 15.103], [0.328, 7.123, 9.017], [7.082, 6.535, 12.305], [8.265, 9.769, 12.676], [2.357, 5.819, 11.913], [0.644, 3.569, 8.926], [4.739, 2.2, 7.771], [10.146, 8.079, 6.643], [4.772, 8.794, 7.032], [9.643, 6.522, 14.781], [6.522, 4.073, 8.106], [7.016, 1.912, 6.493], [3.622, 9.763, 9.211], [6.17, 6.789, 8.153], [1.37, 0.973, 13.546], [5.922, 2.996, 7.015], [5.887, 7.631, 6.779], [6.87, 0.6, 10.342], [8.675, 8.676, 7.127], [3.558, 3.802, 13.258], [8.685, 10.321, 7.176], [2.392, 3.333, 11.01], [0.257, 4.085, 6.318], [2.465, 3.141, 6.942], [10.484, 5.412, 15.675], [2.119, 8.528, 7.461], [7.323, 1.287, 8.942], [10.026, 3.853, 7.772], [3.101, 0.407, 6.875], [5.366, 3.873, 5.755], [8.686, 6.776, 12.075], [0.922, 7.451, 7.524], [5.797, 5.678, 11.806], [6.085, 1.869, 10.983], [9.201, 5.213, 8.172], [3.261, 7.138, 12.275], [5.456, 5.539, 10.226], [3.167, 1.871, 7.623], [7.318, 8.254, 6.289], [9.672, 1.944, 21.756], [8.318, 8.948, 23.216], [3.067, 5.444, 23.226], [8.317, 5.444, 23.218], [9.685, 5.443, 21.749], [7.016, 3.692, 22.855], [9.685, 8.945, 21.747], [6.86, 5.467, 19.395], [6.564, 3.709, 17.69], [6.828, 8.86, 19.347], [1.77, 7.194, 22.856], [7.022, 7.195, 22.847], [1.574, 1.9, 19.054], [8.259, 0.208, 21.266], [5.868, 1.946, 23.284], [4.66, 3.582, 15.085], [7.973, 7.174, 19.153], [3.009, 3.686, 21.275], [4.976, 1.848, 16.066], [1.763, 0.196, 22.863], [4.94, 5.404, 15.812], [4.112, 9.065, 19.618], [6.534, 7.144, 17.492], [6.26, 0.205, 17.814], [2.581, 0.897, 15.912], [0.615, 1.944, 23.285], [5.538, 3.692, 21.471], [5.457, 2.046, 18.057], [2.772, 3.781, 19.176], [4.433, 5.444, 21.753], [0.289, 3.692, 21.473], [5.877, 5.449, 23.276], [1.411, 6.999, 17.579], [9.615, 1.957, 19.428], [3.021, 7.196, 21.272], [5.537, 0.198, 21.471], [4.421, 1.946, 21.762], [1.288, 3.814, 17.662], [2.702, 0.17, 19.309], [4.138, 5.386, 19.624], [5.878, 8.943, 23.277], [8.963, -0.112, 17.355], [5.548, 7.196, 21.459], [1.587, 9.074, 19.127], [7.016, 0.197, 22.855], [7.03, 1.938, 19.425], [4.432, 8.946, 21.755], [0.129, 5.528, 17.998], [3.059, 1.947, 23.244], [2.658, 7.235, 19.162], [8.26, 3.685, 21.267], [5.354, 5.46, 17.932], [0.626, 5.448, 23.28], [2.643, 2.835, 15.394], [3.066, 8.947, 23.227], [4.121, 1.932, 19.624], [0.289, 0.199, 21.472], [3.008, 0.208, 21.277], [5.364, 8.828, 17.896], [9.649, 6.072, 13.16], [1.764, 3.691, 22.862], [8.309, 1.946, 23.235], [4.075, 7.192, 17.807], [0.3, 7.195, 21.463], [5.443, 8.989, 15.865], [8.272, 7.196, 21.262], [7.948, 0.065, 19.105], [7.991, 3.726, 19.16], [9.331, 8.948, 19.593], [0.625, 8.942, 23.279], [3.508, 0.159, 17.498], [1.603, 5.454, 19.509], [9.257, 7.0, 17.653], [5.326, 1.956, 13.476], [2.458, 8.064, 13.287], [0.437, 1.748, 16.711], [0.07, 8.751, 17.511], [0.943, 3.735, 13.181], [1.009, 9.272, 13.932], [9.53, 0.652, 15.659], [1.064, 10.032, 15.794], [0.746, 3.584, 15.387], [10.313, 1.903, 12.691], [6.92, 9.583, 13.532], [9.394, 5.417, 19.652], [6.092, 7.118, 14.94], [6.036, 4.174, 12.24], [4.058, 3.721, 17.661], [9.511, 2.685, 14.714], [3.283, 1.44, 12.913], [5.759, 0.212, 14.926], [3.665, 0.18, 14.478]]}, "run_times": ["melt and quench of 2 cells with the learned potential PET-MAD, 64 runs (164 atoms): 2,049 to 6,253 s each on 4 vCPUs (AMD EPYC, Intel Xeon).", "r²SCAN relaxation in VASP, 128 runs (164 atoms): 1,185 to 4,456 s each on 16 vCPUs (AMD EPYC, Intel Xeon).", "HSE06 single point in VASP, 4 runs (164 atoms): 1,251 to 1,996 s each on 16 vCPUs (AMD EPYC, Intel Xeon)."]}